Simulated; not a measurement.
{"formula": "AgInSnS4", "space_group": "Imma", "property": "Seebeck coefficient against doping and temperature", "of": {"carriers": "electrons"}, "method": {"name": "Boltzmann equation at a constant relaxation time, on HSE06's bands with spin–orbit coupling, as our own script fitted them to its levels and r²SCAN's", "program": "The DFT code and BoltzTraP2 26.3.1", "known_error": "In our tests on 16 doped crystals with gaps under 1 eV in r²SCAN, it missed 66 measured coefficients by 20 μV/K in the median, and nine in ten by under 70."}, "notes": ["BoltzTraP2 interpolated the bands from 439 k-points that symmetry leaves distinct, and misses further points near the edges by about 6 meV.", "Each mass is that of one parabolic band with as many electrons and the same conductivity or Seebeck coefficient.", "The values without an axis are for grains of all orientations side by side.", "While one sign of carrier conducts, the coefficient depends on how the relaxation time changes with energy, and not on its length. The second set of values has scattering in proportion to the density of states, which in doped crystals missed measurements by more, nearly always falling short, and sometimes had the wrong sign.", "Doping only moves the Fermi level in the static crystal's bands, which is crude at 10²¹ per cm³. Phonon drag and polarons are left out, and whether the crystal can be so doped or so heated isn't calculated.", "The remaining notes are on the crystal's structure and ground state.", "r²SCAN puts Cu's and Ag's filled d levels too high, so such a compound's gap is typically 0.6 to 1.1 eV too narrow, and can close."], "caution": "Some of these results are doubtful; see the notes after them.", "values": {"net_doping_per_cm3": [1e+18, 1e+19, 1e+20, 1e+21], "seebeck_coefficient_microvolt_per_K": {"300 K": [-281, -112, -40, null], "600 K": [-374, -189, -82, null], "900 K": [-444, -255, -126, null]}, "seebeck_coefficient_with_scattering_by_density_of_states_microvolt_per_K": {"300 K": [-228, -74, 30, null], "600 K": [-314, -131, 11, null], "900 K": [-366, -175, -17, null]}, "seebeck_coefficient_by_axis_microvolt_per_K": {"a": {"300 K": [-283, -113, -40, null], "600 K": [-376, -191, -85, null], "900 K": [-447, -259, -131, null]}, "b": {"300 K": [-281, -113, -36, null], "600 K": [-375, -189, -76, null], "900 K": [-441, -252, -117, null]}, "c": {"300 K": [-280, -111, -43, null], "600 K": [-372, -187, -87, null], "900 K": [-444, -256, -131, null]}}, "conductivity_over_relaxation_time_1e18_per_ohm_m_s": {"300 K": [0.14, 1.3, 9.3, null], "600 K": [0.13, 1.2, 8.8, null], "900 K": [0.11, 1.1, 8.2, null]}, "conductivity_over_relaxation_time_by_axis_1e18_per_ohm_m_s": {"a": {"300 K": [0.13, 1.3, 9.1, null], "600 K": [0.12, 1.2, 8.6, null], "900 K": [0.11, 1.1, 8.1, null]}, "b": {"300 K": [0.15, 1.4, 10, null], "600 K": [0.14, 1.3, 9.4, null], "900 K": [0.12, 1.2, 8.5, null]}, "c": {"300 K": [0.14, 1.3, 8.8, null], "600 K": [0.13, 1.2, 8.4, null], "900 K": [0.11, 1.0, 7.9, null]}}, "undoped_seebeck_coefficient_microvolt_per_K": {"900 K": -554}, "undoped_seebeck_coefficient_with_scattering_by_density_of_states_microvolt_per_K": {"900 K": -744}, "undoped_seebeck_coefficient_by_axis_microvolt_per_K": {"a": {"900 K": -450}, "b": {"900 K": -625}, "c": {"900 K": -590}}, "undoped_conductivity_over_relaxation_time_1e18_per_ohm_m_s": {"900 K": 0.0016}, "undoped_conductivity_over_relaxation_time_by_axis_1e18_per_ohm_m_s": {"a": {"900 K": 0.0016}, "b": {"900 K": 0.0016}, "c": {"900 K": 0.0015}}, "undoped_carriers_of_each_sign_per_cm3": {"900 K": 1.2e+16}, "fermi_level_above_the_conduction_band_bottom_eV": {"300 K": [-0.01, 0.08, 0.32, null], "600 K": [-0.09, 0.05, 0.29, null], "900 K": [-0.2, -0.01, 0.26, null]}, "conductivity_mass_in_electron_masses": {"300 K": [0.2, 0.21, 0.3, null], "600 K": [0.22, 0.23, 0.32, null], "900 K": [0.25, 0.26, 0.35, null]}, "seebeck_mass_in_electron_masses": {"300 K": [0.19, 0.19, 0.29, null], "600 K": [0.2, 0.2, 0.31, null], "900 K": [0.23, 0.24, 0.34, null]}, "highest_power_factor_over_relaxation_time_1e10_W_per_m_K2_s": {"300 K": 2.4, "600 K": 9.1, "900 K": 18}, "doping_at_that_power_factor_per_cm3": {"300 K": 4e+20, "600 K": 4e+20, "900 K": 4e+20}, "seebeck_coefficient_at_that_power_factor_microvolt_per_K": {"300 K": -33, "600 K": -62, "900 K": -86}, "with_a_coefficient_of_at_least_100_microvolt_per_K": {"highest_power_factor_over_relaxation_time_1e10_W_per_m_K2_s": {"300 K": 1.7, "600 K": 5.0, "900 K": 17}, "doping_at_that_power_factor_per_cm3": {"300 K": 7e+18, "600 K": 5e+19, "900 K": 3e+20}, "seebeck_coefficient_at_that_power_factor_microvolt_per_K": {"300 K": -131, "600 K": -101, "900 K": -100}}, "gap_of_these_bands_eV": 1.45}, "structure": {"cell": {"a": 7.65, "b": 7.657, "c": 10.825}, "sites": [["Ag", "4e", 0, 0.25, 0.6177], ["In", "4a", 0, 0, 0], ["Sn", "4c", 0.25, 0.25, 0.25], ["S", "8h", 0, 0.0186, 0.2457], ["S", "8i", 0.2324, 0.25, 0.014]], "relaxed_in": "r²SCAN", "starting_structure": "a calculated one from the Materials Project"}, "ground_state": {"method": "r²SCAN", "program": "dft", "energy_above_hull_meV_per_atom": 0, "magnetic_order": "none"}, "notes_on_the_results": {"notes": ["The bands are r²SCAN's, corrected by a fit to HSE06's own levels at 36 k-points. Near the edges the fit misses a point that is left out of it by about 5 meV, on average.", "The bands have a gap of 1.45 eV, against a gap of 0.92 eV in r²SCAN with spin–orbit coupling.", "Within 0.3 eV of their bottom, the conduction bands have minima at Γ (one valley). Near the valence band's top the fit misses one of HSE06's own levels by 26 meV.", "The undoped values hang on the gap, and the coefficient above all on the assumption that electrons and holes have the same relaxation time. At 900 K they hold only for a perfect crystal, since a real one's defects can outnumber so few carriers. At 900 K the coefficient can be tens of μV/K off, since the sums count no state over 18 kT from the Fermi level. At 300 and 600 K the gap is too wide for the sums to give them.", "A null Seebeck coefficient at one doping is where the Fermi level would lie over 0.5 eV beyond the gap, which wasn't calculated.", "The highest power factor is sought among the dopings of 10¹⁷ to 10²¹ per cm³ that give the coefficient the carriers' own sign, and leave the Fermi level within 0.5 eV of the gap. At 300, 600 and 900 K it is still rising at one of those limits. At 300, 600 and 900 K its coefficient is under 100 μV/K in size, so the carriers' own conduction of heat would leave a poor thermoelectric."]}, "run_times": {"this_property": ["r²SCAN+SOC single point with band energies, 10 runs (14 atoms, 4×4×4 k-mesh): from 11 s (bands at 4 k-points) to 84 s (bands at 87 k-points) on 16 vCPUs, summing to 5.2 min.", "Gaussian-process model of a hybrid's correction to the bands, 3 runs: 2 to 4 s each on 4 vCPUs (Intel Xeon), summing to 9 s.", "HSE06+SOC single point with band energies, 2 runs (14 atoms, 16 k-points, light settings): 2.2 min (bands at 18 k-points) and 2.2 min (bands at 12 k-points) on 16 vCPUs (AMD EPYC).", "BoltzTraP2, band interpolation and Boltzmann transport (14 atoms, 13 bands, 439 irreducible k-points): 11 s on 4 vCPUs (Intel Xeon).", "BoltzTraP2, band interpolation and search for valleys (14 atoms, 13 bands, 439 irreducible k-points): 10 s on 4 vCPUs (Intel Xeon).", "Together these used 2.6 vCPU-hours."]}}